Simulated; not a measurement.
{"formula": "BP", "space_group": "F-43m", "property": "a dopant's or impurity's charge states, levels and formation energy", "of": {"defect": "Te on P's site"}, "series": ["Guests on P's site in BP (F-43m)", "Te on P's site in different crystals"], "results": {"r²SCAN": {"method": {"name": "r²SCAN supercell at one k-point, searched from several starting structures in PBEsol, corrected for its size, and set against HSE06's band edges, with the energies of the states that are stable or nearly so from a larger supercell of 128 atoms at four k-points", "program": "VASP 6.6.1 for the supercells and the alignment of the band edges, and our DFT code for the host's permittivities, gap in HSE06 and competing phases, with our own scripts for the search, the relaxations and the size correction", "known_error": "As it's run here, 16 levels of single donors were 0.12 eV from measured ones on average, or 39% of their mean depth. It gave no value for 4 more, which may be the harder ones. The tests of the method as it's run here weren't blind: the calculation, and our rules for which values count, were refined after results on those cases had been seen, though nothing was fitted to them. With earlier builds and no larger supercell, a blind test missed our pass mark on 20 donors, whose depths were 0.15 eV from measured ones on average (75% of the mean depth). Formation energies were checked only for 8 interstitial 3d metals in Si, and were 0.43 eV (16%) from measured ones on average, and mostly too low.", "formation_energies": "They are VASP's, all raised by 0.01 eV, which is our DFT code's difference from it on single points at a charge of +1, each with its own elements. That is because VASP's PAW files here are lighter."}, "values": {"host_band_gap_in_HSE06_eV": 1.96, "stable_charges": [1, 0], "further_charges_may_be_stable": true, "transition_levels": [{"charges": "+1/0", "rests_on": "a hydrogen-like model with r²SCAN's band mass", "above_valence_band_eV": 1.91, "below_conduction_band_eV": 0.06, "kind": "shallow donor"}], "formation_energy_with_fermi_level_at_valence_band_top_eV": {"+1": 1.62, "0": 3.53}, "formation_energy_with_fermi_level_in_mid_gap_eV": 2.6, "growth_for_these_energies": {"favours_the_defect": "most", "chemical_potentials_from_elements_at_0_K_eV": {"Te": 0.0, "P": -0.7}, "in_equilibrium_with": ["elemental Te", "solid B₆P from the Materials Project"]}}, "bader_charges": {"method": "Bader's partition of r²SCAN's density in our DFT code, on VASP's structures and spins, in units of e. They are usually much smaller than formal charges.", "by_the_cell's_charge": {"+1": {"guest": 0.0, "atom_that_it_replaces": -0.68, "nearest_neighbours": [{"element": "B", "count": 4, "mean_charge": 0.49, "in_the_perfect_crystal": 0.68}]}}}, "second_code": {"method": "Our DFT code repeated the stable states in r²SCAN as single points on VASP's structures and spins, with its own PAW files and its own energies of the elements. It then searched each for a lower electronic state, with the spin free and the atoms held. The structures, the band edges, any change in a larger supercell and any hydrogen-like estimate are taken from the first calculation, so those aren't checked.", "formation_energy_from_the_elements_in_mid_gap": {"VASP_eV": 3.29, "dft_eV": 3.31, "difference_as_percent": 0.4}, "search_by_charge": {"+1": "It found no state more than 0.05 eV lower."}}}, "HSE06": {"method": {"name": "HSE06 supercell at one k-point, with the atoms relaxed from where r²SCAN left them after a search in PBEsol, and corrected for its size, with r²SCAN's changes of energy in a larger supercell of 128 atoms at four k-points", "program": "Our DFT code, after the semilocal runs in VASP 6.6.1, with our own scripts for the search, the relaxations and the size correction", "known_error": "As it's run here, 19 levels of single donors were 0.10 eV from measured ones on average, or 32% of their mean depth. It gave no value for 1 more, which may be the harder ones. The tests of the method as it's run here weren't blind: the calculation, and our rules for which values count, were refined after results on those cases had been seen, though nothing was fitted to them. With an earlier build of VASP, no larger supercell and the atoms held, a blind test missed our pass mark on 20 donors, whose depths were 0.13 eV from measured ones on average (59% of the mean depth)."}, "values": {"host_band_gap_eV": 1.96, "stable_charges": [1, 0], "further_charges_may_be_stable": true, "transition_levels": [{"charges": "+1/0", "rests_on": "a hydrogen-like model with r²SCAN's band mass", "above_valence_band_eV": 1.91, "below_conduction_band_eV": 0.06, "kind": "shallow donor"}]}}, "DD-RSH-CAM": {"method": {"name": "DD-RSH-CAM supercell at one k-point, with the atoms relaxed from where r²SCAN left them after a search in PBEsol, and corrected for its size, with r²SCAN's changes of energy in a larger supercell of 128 atoms at four k-points", "program": "Our DFT code, after the semilocal runs in VASP 6.6.1, with our own scripts for the search, the relaxations and the size correction", "known_error": "As it's run here, 20 levels of single donors were 0.15 eV from measured ones on average, or 50% of their mean depth, and mostly too deep. The tests of the method as it's run here weren't blind: the calculation, and our rules for which values count, were refined after results on those cases had been seen, though nothing was fitted to them. With an earlier build of VASP, no larger supercell and the atoms held, a blind test missed our pass mark on 17 donors, whose depths were 0.19 eV from measured ones on average (79% of the mean depth)."}, "values": {"host_band_gap_eV": 1.95, "stable_charges": [1, 0], "further_charges_may_be_stable": true, "transition_levels": [{"charges": "+1/0", "rests_on": "a hydrogen-like model with r²SCAN's band mass", "above_valence_band_eV": 1.9, "below_conduction_band_eV": 0.06, "kind": "shallow donor"}]}}}, "agreement": "The functionals r²SCAN, HSE06 and DD-RSH-CAM agree that this defect can turn positive (a donor level), and that it is stable at a charge of +1 and 0. A level counts here however deep it is, and needn't dope the crystal. Further charges may be stable in each. The one level that can be compared is (+1/0): r²SCAN, HSE06 and DD-RSH-CAM make it shallow by the same hydrogen-like model, and differ by under 1% of the gap. These results aren't independent: the hybrids start from r²SCAN's structures and spins, or from each other's, and try no other charge, and r²SCAN takes HSE06's band edges.", "formation_energy_from_the_elements_in_mid_gap": {"about": "The guest comes from its element at 0 K, and any atom that it replaces returns to its own, so no compound limits their chemical potentials. The Fermi level is in the middle of HSE06's gap, and each method has its own lowest charge there. The elements have r²SCAN's structures and magnetic orders in each method, but for weak moments and moves worth under 0.05 eV, and any change that r²SCAN found in a larger supercell is added in each. Unless it's noted otherwise, the r²SCAN and rev-vdW-DF2 values are VASP's, shifted by our DFT code's difference from it on single points in r²SCAN. The HSE06 value comes from the same code and supercells as its levels, with no dispersion forces. The rev-vdW-DF2 value comes from single points in VASP on r²SCAN's structures and spins, at each charge within 0.5 eV of the lowest in r²SCAN. HSE06's and rev-vdW-DF2's formation energies haven't been checked against measurements.", "r²SCAN": {"program": "VASP, shifted towards our DFT code", "charge": 1, "energy_eV": 3.31}, "HSE06": {"program": "our DFT code", "charge": 1, "energy_eV": 3.17, "by_charge_with_fermi_level_at_valence_band_top_eV": {"+1": 2.19}}, "rev-vdW-DF2": {"program": "VASP, shifted towards our DFT code", "charge": 1, "energy_eV": 3.36}, "agreement": {"on_the_sign": "they agree", "spread_eV": 0.19, "spread_as_percent_of_the_mean_size": 6}}, "explaining_quantities": {"about": "These are for the first supercell, and the charges that came out stable, except those whose energy is only an estimate. Each functional relaxes from the last one's structure, and stops once it's predicted to gain under 8 meV more (16 in r²SCAN, after its first step), so distances may be a few hundredths of an Å off its own minimum, or still the last one's. One k-point can split bonds that should be equal, by as much as 6% for a soft centre in a narrow gap, and so a splitting of that size doesn't show a real distortion. A guest's move off its site may be false too. Orbitals are Kohn–Sham ones at the supercell's one k-point, which misses the band edges, and count from that functional's own valence-band top with no correction for the cell's charge, so they aren't transition levels. The nearest atoms needn't all be bonded.", "host_band_edges_on_r²SCAN's_structure_with_the_mean_potentials_aligned": {"r²SCAN": {"valence_band_top_eV": 0.0, "conduction_band_bottom_eV": 1.44}, "HSE06": {"valence_band_top_eV": -0.38, "conduction_band_bottom_eV": 1.58}}, "host_static_permittivity_in_r²SCAN_principal_values": [8.8, 8.8, 8.8], "r²SCAN": {"moments_and_shares": "within VASP's atomic spheres", "nearest_atoms_of_the_replaced_atom_Å": {"B": [1.96, 1.96, 1.97, 1.97]}, "by_charge": {"+1": {"no_atom_moved_in_this_functional": true, "nearest_atoms_Å": {"B": [2.16, 2.16, 2.17, 2.17]}, "guest_off_its_site_Å": 0.02, "largest_move_of_a_host_atom_Å": 0.21, "the_cell's_moment_μB": 0, "highest_filled_orbital": {"eV": -0.38, "percent_on_the_guest": 2}, "lowest_empty_orbital": {"eV": 1.87, "percent_on_the_guest": 8}}}}, "HSE06": {"moments_and_shares": "Hirshfeld's and Voronoi's, in our DFT code", "nearest_atoms_of_the_replaced_atom_Å": {"B": [1.96, 1.96, 1.97, 1.97]}, "by_charge": {"+1": {"no_atom_moved_in_this_functional": true, "nearest_atoms_Å": {"B": [2.16, 2.16, 2.17, 2.17]}, "guest_off_its_site_Å": 0.02, "largest_move_of_a_host_atom_Å": 0.21, "the_cell's_moment_μB": 0, "highest_filled_orbital": {"eV": -0.46, "percent_on_the_guest": 2}, "lowest_empty_orbital": {"eV": 2.41, "percent_on_the_guest": 3}}}}, "DD-RSH-CAM": {"moments_and_shares": "Hirshfeld's and Voronoi's, in our DFT code", "nearest_atoms_of_the_replaced_atom_Å": {"B": [1.96, 1.96, 1.97, 1.97]}, "by_charge": {"+1": {"no_atom_moved_in_this_functional": true, "nearest_atoms_Å": {"B": [2.16, 2.16, 2.17, 2.17]}, "guest_off_its_site_Å": 0.02, "largest_move_of_a_host_atom_Å": 0.21, "the_cell's_moment_μB": 0, "highest_filled_orbital": {"eV": -0.45, "percent_on_the_guest": 2}, "lowest_empty_orbital": {"eV": 2.4, "percent_on_the_guest": 3}}}}}, "structure": {"host": {"relaxed_in": "r²SCAN", "relaxed_by": "our DFT code", "cell": {"a": 4.536}, "sites": [["B", "4a", 0, 0, 0], ["P", "4c", 0.25, 0.25, 0.25]], "starting_structure": "a measured one from the Crystallography Open Database"}, "defect_in_r²SCAN": {"supercell_vectors_Å": [[-6.804, 0.0, 6.804], [0.0, 6.804, 6.804], [-6.804, 6.804, 0.0]], "the_16_nearest_atoms_from_the_guest_by_charge_Å": {"+1": [["B", 1.24, 1.24, -1.26], ["B", -1.24, -1.24, -1.26], ["B", -1.26, 1.26, 1.24], ["B", 1.26, -1.26, 1.24], ["P", 2.3, 0.0, 2.28], ["P", 0.0, 2.3, 2.28], ["P", -2.3, 0.0, 2.28], ["P", 0.0, -2.3, 2.28], ["P", -2.29, -2.29, -0.02], ["P", 2.29, 2.29, -0.02], ["P", -2.3, 2.3, -0.02], ["P", 2.3, -2.3, -0.02], ["P", -2.29, 0.01, -2.31], ["P", 2.29, -0.01, -2.31], ["P", -0.01, 2.29, -2.31], ["P", 0.01, -2.29, -2.31]]}}}, "notes": {"on all the methods": ["Charges from +1 to −1 were calculated, in a supercell of 54 atoms whose images lie 9.6 Å apart. There, at one mean-value k-point, away from Γ, VASP relaxed 14 defect structures with PBEsol, and then, with r²SCAN, the best at each charge that the defect held. A relaxation stops, often at its first step in the second functional, once it is predicted to gain under 4 meV more in the first or 8 meV in the second (16 after its first step), and that gain is counted. One that runs out of steps may have up to 50 meV left. The size correction (after Kumagai and Oba) uses a static permittivity of 8.8. Of the structures in PBEsol, 4 began from random distortions, at a charge of +1. Where PBEsol left other forms near the best there, the lowest few were relaxed in r²SCAN too. That stage found no clearly lower state that is counted.", "At a charge of +1, it has 4 B at 2.16 Å, where P had 4 B at 1.96 Å.", "At a charge of −1 the extra electrons spread widely from each of the search's usual starting structures that settled in PBEsol, whose conduction band lies too low. So four distorted starting structures were relaxed again at a k-point where that band lies 0.20 eV higher. None gave a settled structure with those electrons localised in the gap. A DX centre isn't ruled out.", "Only the nearest neighbours are listed, so longer bonds may be left out.", "Every value leaves out spin–orbit coupling, which in r²SCAN hardly changes the host's gap.", "The host was relaxed with its symmetry kept. On a coarser k-mesh that both codes took, VASP's gap with the supercell's PAW files differs from our DFT code's in HSE06 by −0.009 eV (−0.5%), and in DD-RSH-CAM by +0.012 eV (+0.6%).", "DD-RSH-CAM's share of exact exchange comes from the electronic permittivity in r²SCAN, and wasn't made self-consistent. Fitted to the screening in the random-phase approximation on r²SCAN's bands, its inverse range is 1.42 Å⁻¹.", "The search can still miss a lower structure. In 91 settled defects of a random sample, twelve further random starting structures at each charge that they held lowered the least energy at some Fermi level by over 0.1 eV in 11, in r²SCAN's first supercell. The median of those falls was 0.4 eV (17% of the gap), and the largest 1.9 eV. Counting unstable charges too, 27 of 424 states fell by over 0.1 eV. This record's values include no such further random structures.", "To scale any error here, 0.1 eV is 5.1% of this crystal's gap in HSE06. The tests and other runs of ours that the methods' notes cite mostly used earlier builds of the programs."], "on r²SCAN": ["Aligned by the mean electrostatic potential, HSE06's valence-band top lies 0.38 eV below r²SCAN's, and its conduction-band bottom 0.14 eV above r²SCAN's, whose gap is 1.44 eV with the supercell's settings. Unless it is said below, a deep level stays put while those edges move, so its depth changes by that edge's shift.", "With r²SCAN, VASP also relaxed the states that are stable or nearly so in a larger supercell, of 128 atoms whose images lie 12.8 Å apart, and corrected them likewise. That changed their energies by −0.09 eV at +1. In that cell they and the perfect crystal were last relaxed with four k-points in place of one, which by itself changed their energies by up to 0.01 eV. The results include those changes, while the structures are the first cell's. Any other charge takes the change of the nearest one that was repeated. Counting from the valence-band top, the first cell alone gave (+1/0) shallow, about 0.055 eV from the conduction-band bottom by a hydrogen-like model.", "The level (+1/0) is shallow: no deeper state of its electron was found by a search that began in PBEsol, and a hydrogen-like model with a calculated band mass of 0.31 free-electron masses binds it by roughly 0.055 eV.", "The chemical potentials rest on energies at 0 K in r²SCAN, by our DFT code, of the elements, the host and any competing phases, each relaxed within its symmetry and searched for lower magnetic states in small cells. Those phases were picked from lists of known and predicted crystals by earlier calculations and learned potentials' estimates, so one may have been missed. Unmeasured cells that seem to be only the host with a little of the guest weren't counted."], "on HSE06": ["Our DFT code then relaxed the perfect cell and two of the defect's structures in HSE06, on the same lattice. The perfect cell's atoms hardly moved. The valence-band top is the perfect cell's highest level, moved by HSE06's step from its k-point to the true top, and the gap of 2.0 eV is HSE06's by our DFT code.", "At each structure's end our DFT code searched for a lower electronic state, with the net spin free. The atoms were held in that search, so it can miss a state that is lower only once they have moved. For the states that count it found none more than 0.03 eV lower.", "With r²SCAN, VASP also relaxed the states that are stable or nearly so in a larger supercell, of 128 atoms whose images lie 12.8 Å apart, and corrected them likewise. That changed their energies by −0.09 eV at +1. In that cell they and the perfect crystal were last relaxed with four k-points in place of one, which by itself changed their energies by up to 0.01 eV. HSE06 wasn't run in that cell, and its energies at those charges are given the same changes. Any other charge takes the change of the nearest one that was repeated.", "As the Fermi level rises through the gap, the defect's charge goes from +1 to 0. (+1/0) is shallow: no deeper state of its electron was found, and a hydrogen-like model with a calculated band mass of 0.31 free-electron masses binds it by roughly 0.055 eV. No negative state was found to be stable in the gap.", "Counting from the valence-band top, the study from r²SCAN's energies, in the same gap, has (+1/0) shallow, about 0.055 eV from the conduction-band bottom by a hydrogen-like model.", "In HSE06 some of the charge is in a band at a charge of 0, so that state is left out.", "The defect's own relaxation in HSE06 gained 0.00 eV at +1.", "These further numbers aren't settled. A state at a charge of 0 isn't counted, since some of the charge is in a band. If it is counted, then by HSE06's own states, at +1 and 0, (+1/0) lies 0.06 eV inside the conduction band. The energy of so spread an electron depends on the cell. At its one k-point, the perfect crystal's lowest empty level lies 0.60 eV above the conduction-band bottom, and the electron gains up to 0.21 eV by exchange with itself.", "A shallow level's depth isn't the hybrid's own, since the model takes the mass and permittivity that the study in r²SCAN used."], "on DD-RSH-CAM": ["Our DFT code then relaxed the perfect cell and two of the defect's structures in DD-RSH-CAM, on the same lattice. The perfect cell's atoms hardly moved. The valence-band top is the perfect cell's highest level, moved by DD-RSH-CAM's step from its k-point to the true top, and the gap of 2.0 eV is DD-RSH-CAM's by our DFT code. DD-RSH-CAM's share of exact exchange falls from 100% at short range to 11% at long range, which is the inverse of the crystal's electronic permittivity, and is half way between at 0.3 Å.", "At each structure's end our DFT code searched for a lower electronic state, with the net spin free. The atoms were held in that search, so it can miss a state that is lower only once they have moved. For the states that count it found none more than 0.03 eV lower.", "With r²SCAN, VASP also relaxed the states that are stable or nearly so in a larger supercell, of 128 atoms whose images lie 12.8 Å apart, and corrected them likewise. That changed their energies by −0.09 eV at +1. In that cell they and the perfect crystal were last relaxed with four k-points in place of one, which by itself changed their energies by up to 0.01 eV. DD-RSH-CAM wasn't run in that cell, and its energies at those charges are given the same changes. Any other charge takes the change of the nearest one that was repeated.", "As the Fermi level rises through the gap, the defect's charge goes from +1 to 0. (+1/0) is shallow: no deeper state of its electron was found, and a hydrogen-like model with a calculated band mass of 0.31 free-electron masses binds it by roughly 0.055 eV. No negative state was found to be stable in the gap.", "Counting from the valence-band top, the study from r²SCAN's energies, in HSE06's gap of 2.0 eV, has (+1/0) shallow, about 0.055 eV from the conduction-band bottom by a hydrogen-like model.", "In DD-RSH-CAM some of the charge is in a band at a charge of 0, so that state is left out.", "The defect's own relaxation in DD-RSH-CAM gained 0.00 eV at +1.", "These further numbers aren't settled. A state at a charge of 0 isn't counted, since some of the charge is in a band. If it is counted, then by DD-RSH-CAM's own states, at +1 and 0, (+1/0) lies 0.03 eV below the conduction-band bottom. The energy of so spread an electron depends on the cell. At its one k-point, the perfect crystal's lowest empty level lies 0.59 eV above the conduction-band bottom, and the electron gains up to 0.25 eV by exchange with itself.", "A shallow level's depth isn't the hybrid's own, since the model takes the mass and permittivity that the study in r²SCAN used."]}, "run_times": ["HSE06 single point, with a search for lower states, in our DFT code (54 atoms): 39 s on 8 vCPUs (AMD EPYC).", "HSE06 relaxation, with a search for lower states, in our DFT code, 3 runs (54 atoms): 28 to 75 s each on 8 vCPUs (AMD EPYC, Intel Xeon).", "HSE06 band edges of the host in our DFT code (2 atoms): 4 s on 16 vCPUs (AMD EPYC).", "DD-RSH-CAM single point, with a search for lower states, in our DFT code (54 atoms): 41 s on 8 vCPUs (AMD EPYC).", "DD-RSH-CAM relaxation, with a search for lower states, in our DFT code, 3 runs (54 atoms): 19 to 87 s each on 8 vCPUs (AMD EPYC).", "DD-RSH-CAM band edges of the host in our DFT code (2 atoms): 5 s on 16 vCPUs (AMD EPYC).", "HSE06 single point of a reference in our DFT code, 2 runs (3 to 4 atoms): 9 to 22 s each on 8 vCPUs (AMD EPYC).", "r²SCAN single point, with a search for lower states, in our DFT code, 2 runs (54 atoms): 16 to 23 s each on 8 vCPUs (AMD EPYC).", "r²SCAN single point of a reference in our DFT code, 2 runs (3 to 4 atoms): 2 to 5 s each on 8 vCPUs (AMD EPYC)."]}